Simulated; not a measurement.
{"formula": "MoMn2GaN", "space_group": "P4/mmm", "property": "magnetic ground state among collinear orders", "method": {"name": "r²SCAN", "program": "dft", "known_error": "On metals of V to Ni other than oxides and halides in our tests, it told rightly whether a magnet has a net moment or is an antiferromagnet in 82 of 96, made strong magnets' net moments 14% too large on average, and gave moments to 13 of 22 that have no magnetic order. Its competing phases and elements may have used any of our builds. Put on one zero, their energies agreed within 0.13 meV per atom in nine of ten, but about one magnetic run in fifty ended in another state."}, "notes": ["The moments are spins alone, and a site's is that within a sphere whose radius is about 0.4 of its atom's shortest bond.", "Plain r²SCAN's moments in the antiferromagnetic metals that we tested were about right where the measured ones are large, but 1 to 2 μB too high where those are about 2 μB or less. Plain r²SCAN also gives moments, small or large, to many metals that have no magnetic order."], "caution": "Some of these results are doubtful; see the notes after them.", "values": {"magnetic_order": "antiferromagnetic", "kind_of_order_is_decided_in_this_method": true, "net_moment_μB_per_formula_unit": 0.0, "site_moments_μB": {"Mn": [2.93, -2.93]}, "list_of_orders": [{"order": "the ground state's order (spins opposed in half of the Mn–Mn pairs at 2.78 Å, all of the other Mn–Mn pairs at 3.93 Å, all of the bridged Mn–Mn pairs at 3.93 Å and all of the Mn–Mn pairs at 4.15 Å)", "energy_meV_per_magnetic_atom": -66}, {"order": "spins opposed in all of the Mn–Mn pairs at 2.78 Å, none of the other Mn–Mn pairs at 3.93 Å, none of the bridged Mn–Mn pairs at 3.93 Å and all of the Mn–Mn pairs at 4.15 Å", "energy_meV_per_magnetic_atom": -39}, {"order": "spins opposed in all of the Mn–Mn pairs at 2.78 Å, none of the other Mn–Mn pairs at 3.93 Å, none of the bridged Mn–Mn pairs at 3.93 Å and none of the Mn–Mn pairs at 4.15 Å", "energy_meV_per_magnetic_atom": -35}, {"order": "parallel spins", "energy_meV_per_magnetic_atom": 0}]}, "structure": {"cell": {"a": 3.93, "c": 4.1}, "sites": [["Mo", "1a", 0, 0, 0], ["Mn", "2e", 0, 0.5, 0.5], ["Ga", "1c", 0.5, 0.5, 0], ["N", "1b", 0, 0, 0.5]], "relaxed_in": "r²SCAN", "starting_structure": "a calculated one from the Alexandria database"}, "ground_state": {"method": "r²SCAN", "program": "dft", "energy_above_hull_meV_per_atom": 19}, "notes_on_the_results": {"notes": ["By their coarse meshes of k-points, the list's energies can be several meV off.", "Spins are opposed in half of the Mn–Mn pairs at 2.78 Å and in all at 3.93 Å. The spins form alternating (111) layers, 2.3 Å apart. The pairs that N bridges at over 140° are Mn–N–Mn at 3.93 Å (180°), all opposed.", "This is the lowest state found from nine collinear starts. The list's distances and energies, per Mn, are from rougher runs with fewer k-points, on the structure relaxed from parallel spins. With the two compared states relaxed and with the full k-points, this state lies 72 meV per Mn below parallel spins. The list leaves out further states, from +25 up.", "In its magnetic order, a distortion strains the crystal by up to 0.3%, which is averaged out in the structure that is given."]}}